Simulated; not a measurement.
{"material": "amorphous Sc₀.₉Y₀.₁O₁.₅ on 4H-SiC", "family": "amorphous insulators on GaN and silicon carbide", "design": {"channel": "4H-SiC", "host": "Sc", "guest": "Y", "share": 0.1, "nitrogen": 0}, "what": "one periodic stack of amorphous Sc₀.₉Y₀.₁O₁.₅ and 4H-SiC(0001), with two interfaces", "formula": "Sc36Y4C120H24O72Si120", "method": "Quenched from the melt with the learned potential PET-MAD, and partly relaxed in r²SCAN with the channel's inner planes held. The barriers use this stack's line-up, HSE06 edges for the channel, and dielectric-dependent PBE0 edges for the vibrating glass. The channel is two mirrored halves, whose backs are capped with hydrogen and face each other across a gap.", "check_against_measurements": {"summary": "Barriers for holes were compared with 18 photoemission values from three groups, mostly of simple oxides on GaN. A change of insulator within one group's values was 0.63 eV off, against 1.03 eV for predicting no change, but among the metal oxides alone it was hardly better than predicting no change. Barriers for electrons failed the same check (1.6 eV off, no better than no change), and oxynitrides, the interface's own dipole and the other properties are unchecked.", "properties": {"barrier for holes": {"bar": "missed, with an error in a change of 0.63 eV, where 0.5 was allowed and predicting no change gives 1.03", "least_change_taken_as_resolved": "0.65 eV"}}, "failed": {"barrier for electrons": "an error in a change of 1.63 eV, against a bar of 0.50 and 1.60 for predicting no change"}}, "known_limit": "Against 12 measured cases on GaN and SiC, ten of this method's conduction edges were within about 0.8 eV, as often high as low. MgO's was about 3 eV too low, and that of an oxide of Al and Ti 1.5 eV too high. So a change in the barrier for electrons between insulators was no better than predicting none.", "caveats": ["By our own rule, a cell is partly crystallised if its cations' strongest Bragg peak is over half a perfect crystal's. Glassy ones have 0.15 to 0.4 of it, and some lie between.", "The hybrid's gaps of these glasses can miss those of real films by about 2 eV either way. Silica's is 9.9 eV against a measured 8.9 (Afanas'ev and Stesmans, 2000), and MgO's barriers on GaN are 2.3 eV for holes and 0.1 for electrons, against a measured 1.2 and 2.8 (Supardan and colleagues, 2019)."], "quench_ps": 13.8, "partly_crystallised": false, "strongest_bragg_peak_of_the_cations": 0.271, "barriers_ev": {"electrons": 0.552, "holes": 2.27}, "r2scan_gap_at_one_k_point_ev": 2.622, "largest_force_left_ev_angstrom": 0.077, "structure_from_learned_potential": {"lattice_angstrom": [[9.228, 5.328, 0.0], [-9.228, 5.328, 0.0], [0.0, 0.0, 46.294]], "sites_fractional": [["Si", 0.9969, 0.5012, 0.5922], ["Si", 0.1665, 0.8362, 0.5906], ["Si", 0.9998, 0.0039, 0.5923], ["Si", 0.1679, 0.3355, 0.5927], ["Si", 0.3327, 0.6685, 0.5924], ["Si", 0.3344, 0.1704, 0.5919], ["Si", 0.4986, 0.5024, 0.5924], ["Si", 0.6631, 0.8358, 0.5923], ["Si", 0.4999, 0.0021, 0.5911], ["Si", 0.666, 0.3359, 0.5931], ["Si", 0.8339, 0.6707, 0.592], ["Si", 0.8296, 0.17, 0.5931], ["C", 0.1651, 0.6673, 0.5787], ["C", 0.3334, 0.0032, 0.5782], ["C", 0.1664, 0.1686, 0.5785], ["C", 0.3322, 0.5011, 0.5785], ["C", 0.4988, 0.8344, 0.5779], ["C", 0.5004, 0.3366, 0.5789], ["C", 0.6658, 0.6697, 0.5791], ["C", 0.8317, 0.0031, 0.5795], ["C", 0.6668, 0.1702, 0.5783], ["C", 0.832, 0.5028, 0.5785], ["C", 0.9995, 0.8374, 0.578], ["C", 0.9993, 0.3344, 0.5796], ["Si", 0.1663, 0.6664, 0.5378], ["Si", 0.3334, 0.0008, 0.5375], ["Si", 0.1666, 0.1669, 0.5377], ["Si", 0.333, 0.4999, 0.5378], ["Si", 0.4999, 0.8332, 0.5375], ["Si", 0.5002, 0.334, 0.5379], ["Si", 0.6663, 0.6671, 0.5379], ["Si", 0.8328, 0.0006, 0.538], ["Si", 0.6671, 0.1675, 0.5377], ["Si", 0.8329, 0.5004, 0.5378], ["Si", 0.9997, 0.8341, 0.5375], ["Si", 0.9997, 0.3334, 0.5381], ["C", 0.1667, 0.5, 0.5241], ["C", 0.3333, 0.8333, 0.5241], ["C", 0.1667, 1.0, 0.5241], ["C", 0.3333, 0.3333, 0.5241], ["C", 0.5, 0.6667, 0.5241], ["C", 0.5, 0.1667, 0.5241], ["C", 0.6667, 0.5, 0.5241], ["C", 0.8333, 0.8333, 0.5241], ["C", 0.6667, 1.0, 0.5241], ["C", 0.8333, 0.3333, 0.5241], ["C", 0.0, 0.6667, 0.5241], ["C", 0.0, 0.1667, 0.5241], ["Si", 0.1667, 0.5, 0.4832], ["Si", 0.3333, 0.8333, 0.4832], ["Si", 0.1667, 1.0, 0.4832], ["Si", 0.3333, 0.3333, 0.4832], ["Si", 0.5, 0.6667, 0.4832], ["Si", 0.5, 0.1667, 0.4832], ["Si", 0.6667, 0.5, 0.4832], ["Si", 0.8333, 0.8333, 0.4832], ["Si", 0.6667, 1.0, 0.4832], ["Si", 0.8333, 0.3333, 0.4832], ["Si", 0.0, 0.6667, 0.4832], ["Si", 0.0, 0.1667, 0.4832], ["C", 0.1667, 0.6667, 0.4696], ["C", 0.3333, 0.0, 0.4696], ["C", 0.1667, 0.1667, 0.4696], ["C", 0.3333, 0.5, 0.4696], ["C", 0.5, 0.8333, 0.4696], ["C", 0.5, 0.3333, 0.4696], ["C", 0.6667, 0.6667, 0.4696], ["C", 0.8333, 0.0, 0.4696], ["C", 0.6667, 0.1667, 0.4696], ["C", 0.8333, 0.5, 0.4696], ["C", 0.0, 0.8333, 0.4696], ["C", 0.0, 0.3333, 0.4696], ["Si", 0.1667, 0.6667, 0.4288], ["Si", 0.3333, 0.0, 0.4288], ["Si", 0.1667, 0.1667, 0.4288], ["Si", 0.3333, 0.5, 0.4288], ["Si", 0.5, 0.8333, 0.4288], ["Si", 0.5, 0.3333, 0.4288], ["Si", 0.6667, 0.6667, 0.4288], ["Si", 0.8333, 0.0, 0.4288], ["Si", 0.6667, 0.1667, 0.4288], ["Si", 0.8333, 0.5, 0.4288], ["Si", 0.0, 0.8333, 0.4288], ["Si", 0.0, 0.3333, 0.4288], ["C", 1.0, 0.5, 0.4153], ["C", 0.1667, 0.8333, 0.4153], ["C", 0.0, 0.0, 0.4153], ["C", 0.1667, 0.3333, 0.4153], ["C", 0.3333, 0.6667, 0.4153], ["C", 0.3333, 0.1667, 0.4153], ["C", 0.5, 0.5, 0.4153], ["C", 0.6667, 0.8333, 0.4153], ["C", 0.5, 1.0, 0.4153], ["C", 0.6667, 0.3333, 0.4153], ["C", 0.8333, 0.6667, 0.4153], ["C", 0.8333, 0.1667, 0.4153], ["Si", 1.0, 0.5, 0.3744], ["Si", 0.1667, 0.8333, 0.3744], ["Si", 0.0, 0.0, 0.3744], ["Si", 0.1667, 0.3333, 0.3744], ["Si", 0.3333, 0.6667, 0.3744], ["Si", 0.3333, 0.1667, 0.3744], ["Si", 0.5, 0.5, 0.3744], ["Si", 0.6667, 0.8333, 0.3744], ["Si", 0.5, 1.0, 0.3744], ["Si", 0.6667, 0.3333, 0.3744], ["Si", 0.8333, 0.6667, 0.3744], ["Si", 0.8333, 0.1667, 0.3744], ["C", 0.1667, 0.6667, 0.3608], ["C", 0.3333, 0.0, 0.3608], ["C", 0.1667, 0.1667, 0.3608], ["C", 0.3333, 0.5, 0.3608], ["C", 0.5, 0.8333, 0.3608], ["C", 0.5, 0.3333, 0.3608], ["C", 0.6667, 0.6667, 0.3608], ["C", 0.8333, 0.0, 0.3608], ["C", 0.6667, 0.1667, 0.3608], ["C", 0.8333, 0.5, 0.3608], ["C", 0.0, 0.8333, 0.3608], ["C", 0.0, 0.3333, 0.3608], ["H", 0.1667, 0.6667, 0.3377], ["H", 0.3333, 0.0, 0.3377], ["H", 0.1667, 0.1667, 0.3377], ["H", 0.3333, 0.5, 0.3377], ["H", 0.5, 0.8333, 0.3377], ["H", 0.5, 0.3333, 0.3377], ["H", 0.6667, 0.6667, 0.3377], ["H", 0.8333, 0.0, 0.3377], ["H", 0.6667, 0.1667, 0.3377], ["H", 0.8333, 0.5, 0.3377], ["H", 0.0, 0.8333, 0.3377], ["H", 0.0, 0.3333, 0.3377], ["Si", 0.0011, 0.5026, 0.0], ["Si", 0.1681, 0.8377, 0.0011], ["Si", 0.0031, 0.0047, 0.9999], ["Si", 0.1694, 0.3376, 0.9999], ["Si", 0.3365, 0.6716, 0.9999], ["Si", 0.3382, 0.1705, 0.9978], ["Si", 0.5021, 0.5017, 0.9999], ["Si", 0.6672, 0.8355, 0.999], ["Si", 0.5028, 0.0017, 0.0006], ["Si", 0.6677, 0.3366, 0.9996], ["Si", 0.8371, 0.6705, 0.0001], ["Si", 0.837, 0.1693, 0.0003], ["C", 0.1674, 0.6691, 0.0134], ["C", 0.3364, 0.0041, 0.0133], ["C", 0.1716, 0.171, 0.0124], ["C", 0.3357, 0.503, 0.0135], ["C", 0.5026, 0.8364, 0.0137], ["C", 0.5016, 0.335, 0.0132], ["C", 0.6684, 0.6687, 0.0131], ["C", 0.8346, 0.0022, 0.0135], ["C", 0.6694, 0.17, 0.0132], ["C", 0.8343, 0.502, 0.0131], ["C", 0.0018, 0.837, 0.0142], ["C", 0.0025, 0.3363, 0.0135], ["Si", 0.1667, 0.6669, 0.0543], ["Si", 0.3339, 0.0011, 0.0542], ["Si", 0.168, 0.1675, 0.0538], ["Si", 0.3338, 0.5004, 0.0543], ["Si", 0.5006, 0.8338, 0.0544], ["Si", 0.5, 0.3333, 0.0541], ["Si", 0.6669, 0.6671, 0.0541], ["Si", 0.8333, 0.0002, 0.0542], ["Si", 0.6671, 0.1672, 0.0543], ["Si", 0.8333, 0.5003, 0.0543], ["Si", 0.0, 0.8339, 0.0546], ["Si", 0.0006, 0.3338, 0.0544], ["C", 0.1667, 0.5, 0.0679], ["C", 0.3333, 0.8333, 0.0679], ["C", 0.1667, 1.0, 0.0679], ["C", 0.3333, 0.3333, 0.0679], ["C", 0.5, 0.6667, 0.0679], ["C", 0.5, 0.1667, 0.0679], ["C", 0.6667, 0.5, 0.0679], ["C", 0.8333, 0.8333, 0.0679], ["C", 0.6667, 1.0, 0.0679], ["C", 0.8333, 0.3333, 0.0679], ["C", 0.0, 0.6667, 0.0679], ["C", 0.0, 0.1667, 0.0679], ["Si", 0.1667, 0.5, 0.1088], ["Si", 0.3333, 0.8333, 0.1088], ["Si", 0.1667, 1.0, 0.1088], ["Si", 0.3333, 0.3333, 0.1088], ["Si", 0.5, 0.6667, 0.1088], ["Si", 0.5, 0.1667, 0.1088], ["Si", 0.6667, 0.5, 0.1088], ["Si", 0.8333, 0.8333, 0.1088], ["Si", 0.6667, 1.0, 0.1088], ["Si", 0.8333, 0.3333, 0.1088], ["Si", 0.0, 0.6667, 0.1088], ["Si", 0.0, 0.1667, 0.1088], ["C", 0.1667, 0.6667, 0.1224], ["C", 0.3333, 0.0, 0.1224], ["C", 0.1667, 0.1667, 0.1224], ["C", 0.3333, 0.5, 0.1224], ["C", 0.5, 0.8333, 0.1224], ["C", 0.5, 0.3333, 0.1224], ["C", 0.6667, 0.6667, 0.1224], ["C", 0.8333, 0.0, 0.1224], ["C", 0.6667, 0.1667, 0.1224], ["C", 0.8333, 0.5, 0.1224], ["C", 0.0, 0.8333, 0.1224], ["C", 0.0, 0.3333, 0.1224], ["Si", 0.1667, 0.6667, 0.1632], ["Si", 0.3333, 0.0, 0.1632], ["Si", 0.1667, 0.1667, 0.1632], ["Si", 0.3333, 0.5, 0.1632], ["Si", 0.5, 0.8333, 0.1632], ["Si", 0.5, 0.3333, 0.1632], ["Si", 0.6667, 0.6667, 0.1632], ["Si", 0.8333, 0.0, 0.1632], ["Si", 0.6667, 0.1667, 0.1632], ["Si", 0.8333, 0.5, 0.1632], ["Si", 0.0, 0.8333, 0.1632], ["Si", 0.0, 0.3333, 0.1632], ["C", 1.0, 0.5, 0.1766], ["C", 0.1667, 0.8333, 0.1766], ["C", 0.0, 0.0, 0.1766], ["C", 0.1667, 0.3333, 0.1766], ["C", 0.3333, 0.6667, 0.1766], ["C", 0.3333, 0.1667, 0.1766], ["C", 0.5, 0.5, 0.1766], ["C", 0.6667, 0.8333, 0.1766], ["C", 0.5, 1.0, 0.1766], ["C", 0.6667, 0.3333, 0.1766], ["C", 0.8333, 0.6667, 0.1766], ["C", 0.8333, 0.1667, 0.1766], ["Si", 1.0, 0.5, 0.2176], ["Si", 0.1667, 0.8333, 0.2176], ["Si", 0.0, 0.0, 0.2176], ["Si", 0.1667, 0.3333, 0.2176], ["Si", 0.3333, 0.6667, 0.2176], ["Si", 0.3333, 0.1667, 0.2176], ["Si", 0.5, 0.5, 0.2176], ["Si", 0.6667, 0.8333, 0.2176], ["Si", 0.5, 1.0, 0.2176], ["Si", 0.6667, 0.3333, 0.2176], ["Si", 0.8333, 0.6667, 0.2176], ["Si", 0.8333, 0.1667, 0.2176], ["C", 0.1667, 0.6667, 0.2312], ["C", 0.3333, 0.0, 0.2312], ["C", 0.1667, 0.1667, 0.2312], ["C", 0.3333, 0.5, 0.2312], ["C", 0.5, 0.8333, 0.2312], ["C", 0.5, 0.3333, 0.2312], ["C", 0.6667, 0.6667, 0.2312], ["C", 0.8333, 0.0, 0.2312], ["C", 0.6667, 0.1667, 0.2312], ["C", 0.8333, 0.5, 0.2312], ["C", 0.0, 0.8333, 0.2312], ["C", 0.0, 0.3333, 0.2312], ["H", 0.1667, 0.6667, 0.2543], ["H", 0.3333, 0.0, 0.2543], ["H", 0.1667, 0.1667, 0.2543], ["H", 0.3333, 0.5, 0.2543], ["H", 0.5, 0.8333, 0.2543], ["H", 0.5, 0.3333, 0.2543], ["H", 0.6667, 0.6667, 0.2543], ["H", 0.8333, 0.0, 0.2543], ["H", 0.6667, 0.1667, 0.2543], ["H", 0.8333, 0.5, 0.2543], ["H", 0.0, 0.8333, 0.2543], ["H", 0.0, 0.3333, 0.2543], ["O", 0.2138, 0.4732, 0.7918], ["O", 0.8866, 0.3783, 0.7384], ["Sc", 0.9318, 0.6469, 0.813], ["Sc", 0.6273, 0.0139, 0.6571], ["O", 0.3633, 0.6054, 0.8627], ["Sc", 0.0179, 0.3685, 0.7739], ["O", 0.1665, 0.3485, 0.964], ["Sc", 0.5876, 0.3465, 0.8269], ["O", 0.6833, 0.186, 0.6869], ["O", 0.463, 0.4309, 0.8392], ["O", 0.6865, 0.6966, 0.6843], ["Sc", 0.4927, 0.1431, 0.7067], ["O", 0.8368, 0.835, 0.7369], ["O", 0.9826, 0.498, 0.6277], ["O", 0.507, 0.0023, 0.6257], ["O", 0.8416, 0.1812, 0.9646], ["O", 0.1709, 0.3264, 0.6284], ["O", 0.2383, 0.6315, 0.7325], ["O", 0.8314, 0.2901, 0.912], ["Sc", 0.5167, 0.5091, 0.7124], ["O", 0.6919, 0.5317, 0.7351], ["O", 0.2587, 0.8229, 0.9121], ["O", 0.5075, 0.1425, 0.9132], ["O", 0.1158, 0.0387, 0.7549], ["O", 0.6232, 0.9834, 0.8339], ["Sc", 0.8323, 0.838, 0.6534], ["O", 0.9006, 0.1811, 0.7937], ["Sc", 0.3385, 0.8123, 0.7036], ["Sc", 0.66, 0.8225, 0.8266], ["Sc", 0.3298, 0.5163, 0.9414], ["O", 0.7437, 0.0281, 0.7389], ["O", 0.6359, 0.2677, 0.7907], ["O", 0.8458, 0.6866, 0.6273], ["Sc", 0.0028, 0.1895, 0.6558], ["O", 0.546, 0.6961, 0.7369], ["O", 0.3779, 0.5017, 0.681], ["O", 0.2968, 0.839, 0.8535], ["Sc", 0.015, 0.6723, 0.6517], ["Sc", 0.7677, 0.4372, 0.7648], ["O", 0.8515, 0.6809, 0.9646], ["O", 0.52, 0.8351, 0.6836], ["Y", 0.2118, 0.2192, 0.7248], ["Sc", 0.7317, 0.1717, 0.813], ["O", 0.1619, 0.1728, 0.6774], ["Sc", 0.3577, 0.5897, 0.7592], ["Sc", 0.3424, 0.9868, 0.9402], ["O", 0.3332, 0.1773, 0.6274], ["O", 0.3533, 0.9695, 0.7335], ["Sc", 0.6757, 0.1788, 0.9415], ["Sc", 0.6909, 0.6978, 0.7678], ["Sc", 0.5199, 0.5384, 0.8768], ["Sc", 0.3533, 0.5231, 0.824], ["Sc", 0.8586, 0.6892, 0.7093], ["Y", 0.0307, 0.6841, 0.9331], ["Sc", 0.2203, 0.6688, 0.8824], ["Sc", 0.4807, 0.6664, 0.6539], ["Sc", 0.8542, 0.2037, 0.7146], ["O", 0.7861, 0.53, 0.8461], ["Sc", 0.7971, 0.4117, 0.8815], ["O", 0.0147, 0.6931, 0.7334], ["Sc", 0.006, 0.3538, 0.9384], ["O", 0.9923, 0.8317, 0.6762], ["O", 0.1718, 0.8459, 0.9657], ["O", 0.365, 0.4201, 0.7441], ["O", 0.4909, 0.5046, 0.628], ["O", 0.9344, 0.8058, 0.9114], ["O", 0.3416, 0.669, 0.6272], ["O", 0.6729, 0.8348, 0.9639], ["O", 0.6662, 0.4757, 0.9001], ["O", 0.1677, 0.6959, 0.6804], ["O", 0.3534, 0.1712, 0.962], ["Sc", 0.8675, 0.7163, 0.8729], ["O", 1.0, 0.0042, 0.9649], ["O", 0.8745, 0.5297, 0.6826], ["O", 0.6623, 0.3341, 0.9635], ["O", 0.0288, 0.2342, 0.7403], ["O", 0.8261, 0.1741, 0.6296], ["O", 0.7983, 0.8736, 0.7944], ["O", 0.8242, 0.0157, 0.6784], ["O", 0.6884, 0.7358, 0.8637], ["O", 0.5085, 0.0073, 0.9647], ["O", 0.7461, 0.5769, 0.7917], ["O", 0.137, 0.8134, 0.7945], ["Y", 0.4953, 0.0422, 0.8664], ["O", 0.6918, 0.2532, 0.8504], ["Sc", 0.3437, 0.3396, 0.655], ["Sc", 0.8164, 0.3537, 0.6566], ["O", 0.6612, 0.8368, 0.6288], ["O", 0.1695, 0.5105, 0.9159], ["O", 0.9943, 0.5959, 0.8867], ["O", 0.9835, 0.3362, 0.6818], ["O", 0.0065, 0.8233, 0.8426], ["Sc", 0.1576, 0.876, 0.754], ["Sc", 0.0456, 0.5404, 0.7097], ["Sc", 0.69, 0.8636, 0.7117], ["O", 0.4021, 0.1276, 0.8375], ["O", 0.4944, 0.4907, 0.9644], ["O", 0.4037, 0.4316, 0.9111], ["O", 0.39, 0.9992, 0.6782], ["O", 0.9317, 0.4764, 0.7938], ["O", 0.9955, 0.5012, 0.9642], ["Sc", 0.2138, 0.9317, 0.8301], ["O", 0.4352, 0.2894, 0.6979], ["Y", 0.2076, 0.0019, 0.6582], ["O", 0.6726, 0.3363, 0.628], ["Sc", 0.912, 0.0293, 0.7636], ["Sc", 0.5162, 0.3603, 0.9336], ["Sc", 0.8442, 0.8465, 0.9445], ["O", 0.161, 0.8373, 0.6258], ["O", 0.9966, 0.0087, 0.6283], ["O", 0.343, 0.6746, 0.9652], ["O", 0.5088, 0.6702, 0.7979]]}, "structure_after_r2scan": {"lattice_angstrom": [[9.228, 5.328, 0.0], [-9.228, 5.328, 0.0], [0.0, 0.0, 46.294]], "sites_fractional": [["Si", 0.9951, 0.4969, 0.592], ["Si", 0.1651, 0.832, 0.5907], ["Si", 0.9986, 0.9999, 0.5921], ["Si", 0.1663, 0.332, 0.5923], ["Si", 0.3318, 0.6652, 0.5925], ["Si", 0.3329, 0.1665, 0.5916], ["Si", 0.4971, 0.4986, 0.5919], ["Si", 0.6623, 0.8322, 0.5922], ["Si", 0.4988, 0.9991, 0.5915], ["Si", 0.6644, 0.3327, 0.5928], ["Si", 0.8329, 0.6667, 0.5918], ["Si", 0.8282, 0.1661, 0.5927], ["C", 0.164, 0.6638, 0.5788], ["C", 0.3322, 0.9996, 0.5784], ["C", 0.165, 0.1654, 0.5785], ["C", 0.3308, 0.4983, 0.5784], ["C", 0.498, 0.8319, 0.5782], ["C", 0.4989, 0.3333, 0.5787], ["C", 0.665, 0.6665, 0.5792], ["C", 0.8307, 0.9997, 0.5795], ["C", 0.6653, 0.1671, 0.5783], ["C", 0.8309, 0.4996, 0.5784], ["C", 0.9985, 0.8341, 0.5781], ["C", 0.9979, 0.331, 0.5795], ["Si", 0.1661, 0.6658, 0.5378], ["Si", 0.3333, 0.0001, 0.5376], ["Si", 0.1663, 0.1663, 0.5377], ["Si", 0.3327, 0.4994, 0.5378], ["Si", 0.4998, 0.8329, 0.5376], ["Si", 0.4999, 0.3333, 0.5378], ["Si", 0.6662, 0.6665, 0.5379], ["Si", 0.8326, 0.9999, 0.538], ["Si", 0.6667, 0.1669, 0.5377], ["Si", 0.8328, 0.4999, 0.5378], ["Si", 0.9997, 0.8336, 0.5375], ["Si", 0.9996, 0.3328, 0.538], ["C", 0.1667, 0.5, 0.5241], ["C", 0.3333, 0.8333, 0.5241], ["C", 0.1667, 1.0, 0.5241], ["C", 0.3333, 0.3333, 0.5241], ["C", 0.5, 0.6667, 0.5241], ["C", 0.5, 0.1667, 0.5241], ["C", 0.6667, 0.5, 0.5241], ["C", 0.8333, 0.8333, 0.5241], ["C", 0.6667, 1.0, 0.5241], ["C", 0.8333, 0.3333, 0.5241], ["C", 0.0, 0.6667, 0.5241], ["C", 0.0, 0.1667, 0.5241], ["Si", 0.1667, 0.5, 0.4832], ["Si", 0.3333, 0.8333, 0.4832], ["Si", 0.1667, 1.0, 0.4832], ["Si", 0.3333, 0.3333, 0.4832], ["Si", 0.5, 0.6667, 0.4832], ["Si", 0.5, 0.1667, 0.4832], ["Si", 0.6667, 0.5, 0.4832], ["Si", 0.8333, 0.8333, 0.4832], ["Si", 0.6667, 1.0, 0.4832], ["Si", 0.8333, 0.3333, 0.4832], ["Si", 0.0, 0.6667, 0.4832], ["Si", 0.0, 0.1667, 0.4832], ["C", 0.1667, 0.6667, 0.4696], ["C", 0.3333, 0.0, 0.4696], ["C", 0.1667, 0.1667, 0.4696], ["C", 0.3333, 0.5, 0.4696], ["C", 0.5, 0.8333, 0.4696], ["C", 0.5, 0.3333, 0.4696], ["C", 0.6667, 0.6667, 0.4696], ["C", 0.8333, 0.0, 0.4696], ["C", 0.6667, 0.1667, 0.4696], ["C", 0.8333, 0.5, 0.4696], ["C", 0.0, 0.8333, 0.4696], ["C", 0.0, 0.3333, 0.4696], ["Si", 0.1667, 0.6667, 0.4288], ["Si", 0.3333, 0.0, 0.4288], ["Si", 0.1667, 0.1667, 0.4288], ["Si", 0.3333, 0.5, 0.4288], ["Si", 0.5, 0.8333, 0.4288], ["Si", 0.5, 0.3333, 0.4288], ["Si", 0.6667, 0.6667, 0.4288], ["Si", 0.8333, 0.0, 0.4288], ["Si", 0.6667, 0.1667, 0.4288], ["Si", 0.8333, 0.5, 0.4288], ["Si", 0.0, 0.8333, 0.4288], ["Si", 0.0, 0.3333, 0.4288], ["C", 1.0, 0.5, 0.4153], ["C", 0.1667, 0.8333, 0.4153], ["C", 0.0, 0.0, 0.4153], ["C", 0.1667, 0.3333, 0.4153], ["C", 0.3333, 0.6667, 0.4153], ["C", 0.3333, 0.1667, 0.4153], ["C", 0.5, 0.5, 0.4153], ["C", 0.6667, 0.8333, 0.4153], ["C", 0.5, 1.0, 0.4153], ["C", 0.6667, 0.3333, 0.4153], ["C", 0.8333, 0.6667, 0.4153], ["C", 0.8333, 0.1667, 0.4153], ["Si", 1.0, 0.5, 0.3744], ["Si", 0.1667, 0.8333, 0.3744], ["Si", 0.0, 0.0, 0.3744], ["Si", 0.1667, 0.3333, 0.3744], ["Si", 0.3333, 0.6667, 0.3744], ["Si", 0.3333, 0.1667, 0.3744], ["Si", 0.5, 0.5, 0.3744], ["Si", 0.6667, 0.8333, 0.3744], ["Si", 0.5, 1.0, 0.3744], ["Si", 0.6667, 0.3333, 0.3744], ["Si", 0.8333, 0.6667, 0.3744], ["Si", 0.8333, 0.1667, 0.3744], ["C", 0.1667, 0.6667, 0.3608], ["C", 0.3333, 0.0, 0.3608], ["C", 0.1667, 0.1667, 0.3608], ["C", 0.3333, 0.5, 0.3608], ["C", 0.5, 0.8333, 0.3608], ["C", 0.5, 0.3333, 0.3608], ["C", 0.6667, 0.6667, 0.3608], ["C", 0.8333, 0.0, 0.3608], ["C", 0.6667, 0.1667, 0.3608], ["C", 0.8333, 0.5, 0.3608], ["C", 0.0, 0.8333, 0.3608], ["C", 0.0, 0.3333, 0.3608], ["H", 0.1667, 0.6667, 0.3377], ["H", 0.3333, 0.0, 0.3377], ["H", 0.1667, 0.1667, 0.3377], ["H", 0.3333, 0.5, 0.3377], ["H", 0.5, 0.8333, 0.3377], ["H", 0.5, 0.3333, 0.3377], ["H", 0.6667, 0.6667, 0.3377], ["H", 0.8333, 0.0, 0.3377], ["H", 0.6667, 0.1667, 0.3377], ["H", 0.8333, 0.5, 0.3377], ["H", 0.0, 0.8333, 0.3377], ["H", 0.0, 0.3333, 0.3377], ["Si", 0.0003, 0.5001, 0.0002], ["Si", 0.1671, 0.8347, 0.001], ["Si", 0.0019, 0.0015, 0.9998], ["Si", 0.1684, 0.3346, 0.0001], ["Si", 0.3359, 0.6692, 0.9998], ["Si", 0.3371, 0.1672, 0.9978], ["Si", 0.5017, 0.4993, 0.0001], ["Si", 0.6671, 0.8332, 0.999], ["Si", 0.5017, 0.9983, 0.0008], ["Si", 0.6672, 0.334, 0.9997], ["Si", 0.8366, 0.6679, 0.0003], ["Si", 0.8361, 0.1665, 0.0006], ["C", 0.167, 0.6669, 0.0133], ["C", 0.3355, 0.0013, 0.0132], ["C", 0.1706, 0.1681, 0.0123], ["C", 0.3351, 0.5008, 0.0134], ["C", 0.5022, 0.8338, 0.0137], ["C", 0.501, 0.3325, 0.0131], ["C", 0.6681, 0.6666, 0.013], ["C", 0.8342, 0.0001, 0.0135], ["C", 0.6684, 0.1676, 0.0132], ["C", 0.8338, 0.4996, 0.0132], ["C", 0.0013, 0.8349, 0.0141], ["C", 0.0018, 0.3342, 0.0136], ["Si", 0.1666, 0.6665, 0.0542], ["Si", 0.3336, 0.0005, 0.0542], ["Si", 0.1677, 0.1669, 0.0538], ["Si", 0.3336, 0.5001, 0.0542], ["Si", 0.5006, 0.8333, 0.0543], ["Si", 0.4998, 0.3328, 0.0541], ["Si", 0.6668, 0.6667, 0.054], ["Si", 0.8332, 0.9997, 0.0542], ["Si", 0.6668, 0.1668, 0.0543], ["Si", 0.8331, 0.4998, 0.0543], ["Si", 1.0, 0.8336, 0.0545], ["Si", 0.0004, 0.3335, 0.0544], ["C", 0.1667, 0.5, 0.0679], ["C", 0.3333, 0.8333, 0.0679], ["C", 0.1667, 1.0, 0.0679], ["C", 0.3333, 0.3333, 0.0679], ["C", 0.5, 0.6667, 0.0679], ["C", 0.5, 0.1667, 0.0679], ["C", 0.6667, 0.5, 0.0679], ["C", 0.8333, 0.8333, 0.0679], ["C", 0.6667, 1.0, 0.0679], ["C", 0.8333, 0.3333, 0.0679], ["C", 0.0, 0.6667, 0.0679], ["C", 0.0, 0.1667, 0.0679], ["Si", 0.1667, 0.5, 0.1088], ["Si", 0.3333, 0.8333, 0.1088], ["Si", 0.1667, 1.0, 0.1088], ["Si", 0.3333, 0.3333, 0.1088], ["Si", 0.5, 0.6667, 0.1088], ["Si", 0.5, 0.1667, 0.1088], ["Si", 0.6667, 0.5, 0.1088], ["Si", 0.8333, 0.8333, 0.1088], ["Si", 0.6667, 1.0, 0.1088], ["Si", 0.8333, 0.3333, 0.1088], ["Si", 0.0, 0.6667, 0.1088], ["Si", 0.0, 0.1667, 0.1088], ["C", 0.1667, 0.6667, 0.1224], ["C", 0.3333, 0.0, 0.1224], ["C", 0.1667, 0.1667, 0.1224], ["C", 0.3333, 0.5, 0.1224], ["C", 0.5, 0.8333, 0.1224], ["C", 0.5, 0.3333, 0.1224], ["C", 0.6667, 0.6667, 0.1224], ["C", 0.8333, 0.0, 0.1224], ["C", 0.6667, 0.1667, 0.1224], ["C", 0.8333, 0.5, 0.1224], ["C", 0.0, 0.8333, 0.1224], ["C", 0.0, 0.3333, 0.1224], ["Si", 0.1667, 0.6667, 0.1632], ["Si", 0.3333, 0.0, 0.1632], ["Si", 0.1667, 0.1667, 0.1632], ["Si", 0.3333, 0.5, 0.1632], ["Si", 0.5, 0.8333, 0.1632], ["Si", 0.5, 0.3333, 0.1632], ["Si", 0.6667, 0.6667, 0.1632], ["Si", 0.8333, 0.0, 0.1632], ["Si", 0.6667, 0.1667, 0.1632], ["Si", 0.8333, 0.5, 0.1632], ["Si", 0.0, 0.8333, 0.1632], ["Si", 0.0, 0.3333, 0.1632], ["C", 1.0, 0.5, 0.1766], ["C", 0.1667, 0.8333, 0.1766], ["C", 0.0, 0.0, 0.1766], ["C", 0.1667, 0.3333, 0.1766], ["C", 0.3333, 0.6667, 0.1766], ["C", 0.3333, 0.1667, 0.1766], ["C", 0.5, 0.5, 0.1766], ["C", 0.6667, 0.8333, 0.1766], ["C", 0.5, 1.0, 0.1766], ["C", 0.6667, 0.3333, 0.1766], ["C", 0.8333, 0.6667, 0.1766], ["C", 0.8333, 0.1667, 0.1766], ["Si", 1.0, 0.5, 0.2176], ["Si", 0.1667, 0.8333, 0.2176], ["Si", 0.0, 0.0, 0.2176], ["Si", 0.1667, 0.3333, 0.2176], ["Si", 0.3333, 0.6667, 0.2176], ["Si", 0.3333, 0.1667, 0.2176], ["Si", 0.5, 0.5, 0.2176], ["Si", 0.6667, 0.8333, 0.2176], ["Si", 0.5, 1.0, 0.2176], ["Si", 0.6667, 0.3333, 0.2176], ["Si", 0.8333, 0.6667, 0.2176], ["Si", 0.8333, 0.1667, 0.2176], ["C", 0.1667, 0.6667, 0.2312], ["C", 0.3333, 0.0, 0.2312], ["C", 0.1667, 0.1667, 0.2312], ["C", 0.3333, 0.5, 0.2312], ["C", 0.5, 0.8333, 0.2312], ["C", 0.5, 0.3333, 0.2312], ["C", 0.6667, 0.6667, 0.2312], ["C", 0.8333, 0.0, 0.2312], ["C", 0.6667, 0.1667, 0.2312], ["C", 0.8333, 0.5, 0.2312], ["C", 0.0, 0.8333, 0.2312], ["C", 0.0, 0.3333, 0.2312], ["H", 0.1667, 0.6667, 0.2543], ["H", 0.3333, 0.0, 0.2543], ["H", 0.1667, 0.1667, 0.2543], ["H", 0.3333, 0.5, 0.2543], ["H", 0.5, 0.8333, 0.2543], ["H", 0.5, 0.3333, 0.2543], ["H", 0.6667, 0.6667, 0.2543], ["H", 0.8333, 0.0, 0.2543], ["H", 0.6667, 0.1667, 0.2543], ["H", 0.8333, 0.5, 0.2543], ["H", 0.0, 0.8333, 0.2543], ["H", 0.0, 0.3333, 0.2543], ["O", 0.2054, 0.4504, 0.7913], ["O", 0.8787, 0.3586, 0.7385], ["Sc", 0.9273, 0.6201, 0.8138], ["Sc", 0.6297, 0.0002, 0.6559], ["O", 0.3544, 0.5843, 0.8622], ["Sc", 0.0094, 0.3451, 0.7735], ["O", 0.1658, 0.3437, 0.9642], ["Sc", 0.5698, 0.3144, 0.8283], ["O", 0.6758, 0.1686, 0.6861], ["O", 0.4513, 0.4066, 0.8396], ["O", 0.6841, 0.6848, 0.6839], ["Sc", 0.4854, 0.1224, 0.7068], ["O", 0.8299, 0.8178, 0.7367], ["O", 0.9788, 0.4884, 0.6276], ["O", 0.5056, 0.9987, 0.6262], ["O", 0.8399, 0.1766, 0.9649], ["O", 0.1672, 0.3207, 0.6282], ["O", 0.2309, 0.6121, 0.7324], ["O", 0.8302, 0.2787, 0.9124], ["Sc", 0.5095, 0.4882, 0.7124], ["O", 0.6862, 0.5127, 0.7349], ["O", 0.2559, 0.813, 0.9116], ["O", 0.5062, 0.1278, 0.9128], ["O", 0.1079, 0.0163, 0.7551], ["O", 0.6159, 0.9655, 0.8334], ["Sc", 0.8313, 0.8277, 0.6533], ["O", 0.8929, 0.1589, 0.7936], ["Sc", 0.3306, 0.7944, 0.7033], ["Sc", 0.6486, 0.8016, 0.8262], ["Sc", 0.3288, 0.5115, 0.9421], ["O", 0.7356, 0.0097, 0.7386], ["O", 0.6231, 0.2476, 0.7912], ["O", 0.8443, 0.679, 0.6273], ["Sc", 0.9993, 0.1809, 0.6554], ["O", 0.5387, 0.6761, 0.7368], ["O", 0.3789, 0.4913, 0.6808], ["O", 0.2908, 0.8169, 0.8529], ["Sc", 0.0137, 0.6616, 0.6516], ["Sc", 0.7595, 0.4163, 0.765], ["O", 0.8501, 0.6764, 0.9647], ["O", 0.516, 0.8243, 0.6835], ["Y", 0.2048, 0.1973, 0.7249], ["Sc", 0.7264, 0.1563, 0.8128], ["O", 0.1579, 0.1656, 0.6771], ["Sc", 0.3506, 0.5704, 0.7591], ["Sc", 0.3401, 0.9788, 0.9401], ["O", 0.3306, 0.1706, 0.6272], ["O", 0.3488, 0.9497, 0.7342], ["Sc", 0.673, 0.1705, 0.9419], ["Sc", 0.6856, 0.6796, 0.7675], ["Sc", 0.5095, 0.52, 0.8767], ["Sc", 0.3427, 0.4989, 0.8238], ["Sc", 0.8537, 0.6729, 0.709], ["Y", 0.0272, 0.6768, 0.9336], ["Sc", 0.2103, 0.6517, 0.8829], ["Sc", 0.4786, 0.6566, 0.6535], ["Sc", 0.8467, 0.1843, 0.7139], ["O", 0.7751, 0.5063, 0.8458], ["Sc", 0.7885, 0.3926, 0.8818], ["O", 0.0099, 0.6764, 0.733], ["Sc", 0.0039, 0.346, 0.9391], ["O", 0.9899, 0.8199, 0.6765], ["O", 0.1698, 0.8407, 0.9655], ["O", 0.3566, 0.4002, 0.7438], ["O", 0.4877, 0.4977, 0.6276], ["O", 0.9276, 0.7926, 0.9109], ["O", 0.3412, 0.664, 0.6273], ["O", 0.6734, 0.8314, 0.9638], ["O", 0.6599, 0.4612, 0.8998], ["O", 0.162, 0.6747, 0.6801], ["O", 0.3525, 0.1656, 0.9618], ["Sc", 0.8574, 0.6949, 0.8732], ["O", 0.9974, 0.9974, 0.9647], ["O", 0.8703, 0.5169, 0.6823], ["O", 0.6611, 0.3284, 0.9635], ["O", 0.0204, 0.212, 0.7397], ["O", 0.8234, 0.1664, 0.6294], ["O", 0.7866, 0.8549, 0.794], ["O", 0.8217, 0.0042, 0.6786], ["O", 0.6793, 0.7159, 0.8631], ["O", 0.5057, 0.0015, 0.9648], ["O", 0.7565, 0.5693, 0.79], ["O", 0.1305, 0.7858, 0.7948], ["Y", 0.4874, 0.0178, 0.867], ["O", 0.6813, 0.2299, 0.8511], ["Sc", 0.3374, 0.3318, 0.6536], ["Sc", 0.8085, 0.3416, 0.656], ["O", 0.6604, 0.8312, 0.6289], ["O", 0.1671, 0.5005, 0.9161], ["O", 0.986, 0.5805, 0.8871], ["O", 0.9762, 0.3231, 0.6819], ["O", 0.0001, 0.7987, 0.8428], ["Sc", 0.1523, 0.8544, 0.7546], ["Sc", 0.0389, 0.5215, 0.7093], ["Sc", 0.6826, 0.8453, 0.7115], ["O", 0.3925, 0.105, 0.8385], ["O", 0.4935, 0.4871, 0.9645], ["O", 0.3989, 0.4213, 0.9118], ["O", 0.372, 0.9796, 0.6793], ["O", 0.9167, 0.4413, 0.7954], ["O", 0.9941, 0.4963, 0.9643], ["Sc", 0.2057, 0.9078, 0.83], ["O", 0.4274, 0.2684, 0.6993], ["Y", 0.2022, 0.9947, 0.6577], ["O", 0.6685, 0.332, 0.6278], ["Sc", 0.9043, 0.0087, 0.7634], ["Sc", 0.5118, 0.3521, 0.9348], ["Sc", 0.8423, 0.8398, 0.9443], ["O", 0.1584, 0.829, 0.626], ["O", 0.9945, 0.0012, 0.6284], ["O", 0.3411, 0.671, 0.9651], ["O", 0.5007, 0.645, 0.7979]]}, "definitions": "The barrier for holes is the channel's valence edge less the insulator's, and that for electrons is the insulator's conduction edge less the channel's. By our own rule, the glass's valence edge passes over one filled level for every 20 anions, which in oxides usually puts it 0.2 to 0.7 eV under the highest, and with nitrogen can put it further. Its conduction edge passes over up to as many empty levels that are spread over fewer than ten atoms.", "run_times": ["r²SCAN and HSE06 on the channel's crystal (8 atoms): 8 s on 16 vCPUs (Intel Xeon).", "melt, quench and vibrations of the glass with PET-MAD, 6 runs (105 atoms): 2,386 to 2,603 s each on 4 vCPUs (AMD EPYC).", "r²SCAN relaxation of the glass in the DFT code, 6 runs (105 atoms): 114 to 541 s each on 16 vCPUs (AMD EPYC, Intel Xeon).", "levels of the glass in the DFT code, once with HSE06 and twice with dielectric-dependent PBE0, 6 runs (105 atoms): 215 to 831 s each on 16 vCPUs (AMD EPYC, Intel Xeon).", "melt and quench of the insulator on the channel with PET-MAD, 10 runs (280 atoms): 1,102 to 3,342 s each on 16 vCPUs (AMD EPYC).", "r²SCAN relaxation of the stack in the DFT code, 10 runs (376 atoms): 159 to 550 s each on 16 vCPUs (AMD EPYC, Intel Xeon)."]}